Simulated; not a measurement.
{"formula": "ZrTiS4", "space_group": "P2/m", "property": "lattice thermal conductivity", "of": {"temperature_K": 300}, "method": {"name": "the phonons' Boltzmann equation with three-phonon, four-phonon and isotope scattering, and wave-like tunnelling between branches, on forces from r²SCAN+rVV10", "program": "The DFT code, phono3py 4.13 and FourPhonon 1.3, with our own scripts for the force constants", "known_error": "In our tests near 300 K, some in PBEsol, crystals that were too anharmonic for this method or had imaginary modes came out at 0.3 to 4 times the measured value."}, "notes": ["Zr and Ti are ordered here on sites with like surroundings, over which a real sample may mix them at random. The conductivity is the ordered model's. Scattering by disorder is left out, so the disordered alloy's may be several times lower, above all where it mixes unlike masses.", "An element's sites are numbered in the order in which the structure lists them.", "Wavevectors q are in the reciprocal axes of the conventional cell."], "caution": "Some of these results are doubtful; see the notes after them.", "structure": {"cell": {"a": 6.149, "b": 3.549, "c": 5.79, "beta": 90.11}, "sites": [["Zr", "1a", 0, 0, 0], ["Ti", "1e", 0.5, 0.5, 0], ["S", "2m", 0.3467, 0, 0.2418], ["S", "2n", 0.1799, 0.5, 0.7504]], "relaxed_in": "r²SCAN+rVV10", "starting_structure": "a calculated one from the Alexandria database"}, "values": {"conductivity_W_per_m_K": null}, "ground_state": {"method": "r²SCAN+rVV10", "program": "dft", "energy_above_hull_meV_per_atom": 23, "magnetic_order": "none"}, "notes_on_the_results": {"notes": ["The conductivity isn't settled, since at 300 K the calculated widths of its phonons are on average 8.8% of their frequencies, and we trust this perturbation theory only up to 8%. The fitted force constants give no imaginary phonon.", "The solution itself came to 3.51 W/(m K), as a mean over directions. That and the figures below may be far off, and count as no values. In our tests, crystals that were too anharmonic mostly came out at 0.4 to 0.9 times their measured conductivities, but CuI at 4 times. The force constants were fitted to the forces in 244 randomly displaced supercells, with Born charges found by perturbation theory with r²SCAN.", "By direction, the solution came to 3.69 W/(m K) along a, 5.36 along b and 1.47 along c. Across weak bonds the value is the least sure: in three layered crystals, other random supercells moved it by 11 to 24%, and the ratio of the best direction to the worst by up to 37%.", "The heat capacity is 1.76 MJ/(m³ K). In displacements as large as classical thermal motion's, the cubic forces are 17% of the harmonic ones. The strongest bonds set that figure, which says little of a loosely held atom. Over all the modes, most of which carry little heat, the phonons' widths are on average 8.8% of their frequencies. Four-phonon collisions make 15% of the scattering of those that carry the heat.", "Half of the heat is carried by phonons below 48 cm⁻¹, and nine tenths below 149, in a spectrum that reaches 375. Half is carried by free paths of over 37 nm, in modes that hold 0.76% of the heat capacity. Half is carried by phonons that are faster than 3.5 km/s, and half by those that live longer than 12 ps. These medians follow whichever modes still carry the heat, so more scattering can raise them. Those figures are of the mean over directions. In the worst one, half of the heat is carried by modes that hold 0.08% of the heat capacity, and the carriers' velocities have a median component that way of 2.1 km/s, and their lifetimes a median of 44 ps. In the best, those are 0.64%, 3.5 km/s and 6.1 ps.", "By frequency, 39% of the heat is carried below 40 cm⁻¹, and from there, in steps of 20 cm⁻¹, the shares are 22, 9, 6, 7, 5, 3, 3 and 1%, with 4% above 200. By branch, counted from the lowest at each wavevector, the first 6 carry 24, 21, 27, 14, 7 and 1%, and the other 12 together 5%.", "These are the 8 modes with the largest shares of the heat on this mesh of 2,057 wavevectors, each with its number of equivalent wavevectors, its frequency, speed and lifetime, and their joint share: branch 3 at q = (1/11, 0, 0), ×2, 32 cm⁻¹, 6.4 km/s, 31 ps, 2.2%; branch 3 at q = (0, 1/17, 1/11), ×4, 38 cm⁻¹, 6.2 km/s, 17 ps, 2.1%; branch 2 at q = (0, 1/17, 1/11), ×4, 24 cm⁻¹, 3.8 km/s, 38 ps, 1.8%; branch 2 at q = (0, 1/17, 0), ×2, 23 cm⁻¹, 4.0 km/s, 55 ps, 1.7%; branch 1 at q = (0, 1/17, 1/11), ×4, 20 cm⁻¹, 2.8 km/s, 68 ps, 1.7%; branch 3 at q = (1/11, 1/17, 0), ×4, 48 cm⁻¹, 6.2 km/s, 13 ps, 1.7%; branch 3 at q = (1/11, 0, −1/11), ×2, 33 cm⁻¹, 6.0 km/s, 28 ps, 1.6%; branch 3 at q = (0, 1/17, 0), ×2, 36 cm⁻¹, 6.4 km/s, 18 ps, 1.5%. The modes nearest Γ also stand for the longer waves that the mesh misses, so their shares, and those of the lowest frequencies, depend on the mesh.", "It would be 24% higher without four-phonon scattering, the same with one isotope of each element, and 1% lower by relaxation times, which treat every collision as resisting the flow. Tunnelling between modes gives 8% of it, or 0.30 W/(m K), which is left out of the shares of the heat above. Our own correction for the longest sound waves, which phono3py's mesh samples poorly, gives 10% of the conductivity. In grains of 100 nm, whose walls scatter every phonon, it is 2.47 W/(m K), or 70% as much. That includes 0.30 W/(m K) of tunnelling, which was calculated again with the walls' scattering added to the modes' widths. Of the heat in those grains, tunnelling aside, half is carried below 67 cm⁻¹ and nine tenths below 167, and the lowest three branches carry 62%. With tunnelling, the conductivity within such a grain is 2.63 W/(m K) along a, 3.94 along b and 0.83 along c. Tunnelling isn't calculated again for the mean values without four-phonon scattering and with one isotope of each element, but is held at 0.30 W/(m K).", "By the fitted force constants, the lowest optical mode at Γ is 47 cm⁻¹, moving the atoms mostly along b, with 76% of its kinetic energy on Ti and 21% on S (20% on S1); and the lowest mode of the waves that double the cell, at q = (0, 0, 1/2), is 30 cm⁻¹, moving the atoms mostly along b, with 49% of its kinetic energy on Ti, 27% on S (19% on S2) and 24% on Zr. Under 40 cm⁻¹ the fit can be off by tens of cm⁻¹, and can hide a weak instability. A mode can be low because its atoms are heavy, so these shares needn't show which atom is held most loosely.", "At 300 K its phonons are strongly damped. Heat then also shifts their frequencies, which is left out, and can change the value by a third or more.", "A separate calculation of its harmonic spectrum, by frozen waves, found no imaginary mode at its own wavevectors.", "The remaining notes are on the crystal's structure and ground state.", "At its size, the gap in r²SCAN+rVV10 is typically 20 to 40% too narrow, by our tests, and can be under half the real one."]}, "run_times": {"this_property": ["Drawing of randomly displaced supercells: 2 s on 4 vCPUs (AMD EPYC).", "r²SCAN+rVV10 single point, 160 runs: from 9 s (18 atoms, 15 k-points) to 20 s (30 atoms, 2×2×2 k-mesh) on 4 vCPUs (AMD EPYC), summing to 35 min.", "r²SCAN+rVV10 single point, 88 runs: from 4 s (30 atoms, 12 k-points) to 13 s (30 atoms, 3×3×3 k-mesh) on 16 vCPUs (AMD EPYC), summing to 12 min.", "r²SCAN DFPT permittivity and Born charges with their ground state (6 atoms, 288 k-points, 1,440-point k-mesh for the density and further k-points of its own for the field's response): 49 s on 16 vCPUs (AMD EPYC).", "phono3py and FourPhonon, phonon Boltzmann transport with three-phonon scattering and randomly sampled four-phonon processes, after a fit of force constants to given forces (6 atoms, 2,057 three-phonon q-points): 6.6 min on 16 vCPUs (AMD EPYC).", "Together these used 7.4 vCPU-hours."]}}